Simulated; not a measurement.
{"material": "R-3m Bi(0001) on P6₃/mmc Hf₃Al₃C₅(0001)", "family": "joints between two conductors", "design": {"substrate": "Hf3Al3C5", "film": "Bi", "fit": 1}, "method": "One abrupt interface between two stoichiometric slabs in vacuum, at 0 K, with the film strained to the substrate. Indices are on the axes of each space group's standard setting. Each crystal was relaxed beforehand in r²SCAN+rVV10 in VASP. The learned potential PET-MAD ranked its faces and endings, and with D3 chose the arrangement, and but for magnetic metals and some other magnets set the film's thinning and inner displacements and each slab's far face, which DFT holds as they are. r²SCAN+rVV10 in our DFT code (PAW, 480 eV, dipole correction) relaxed up to 6 Å on each side of the interface, and the same atoms of each slab alone, for up to three pairs of endings. The values are those of the pair with the highest work of separation less the cost of its two cuts, which is the potential's less what the bare slabs gain in DFT.", "check_against_measurements": {"summary": "The works were compared with published values for 30 pairs. The 6 pairs of solid elements, whose values rest on estimated surface energies, were 0.27 J/m² off (root mean square), but the 24 of a metal on a carbide, nitride or boride, mostly measured as liquid drops and then raised by 28% (the median by which the solid metals' calculated surface energies exceed their liquids' measured surface tensions), were 1.3 J/m² too high on average, and their differences hardly beat predicting none (1.15 against 1.26 J/m²). The work functions of 41 faces, nearly all of elements, were 0.31 eV off, and 0.11 eV too low on average. Works between other compounds, and the distance, are unchecked. About a fifth of the library was added after this comparison: most of its magnets, ordered alloys and semimetals, every crystal of over 24 atoms, and those with Pr, Nd or a noble gas.", "properties": {"work of separation": {"bar": "missed, with an error in a change of 1.18 J/m², against a bar of 0.45 and 1.44 for predicting no change", "least_change_taken_as_resolved": "1.45 J/m²"}, "contact potential": {"bar": "missed, with an error in a change of 0.41 eV, against a bar of 0.30 and 0.82 for predicting no change", "least_change_taken_as_resolved": "0.45 eV"}}}, "warnings": ["Nothing tests how far the two crystals would react in time, or whether this interface could be grown. Other faces, endings or oxygen contents can give very different values."], "caution": "Some of these results are doubtful; see the notes after them.", "substrate": {"formula": "Hf3Al3C5", "space_group": "P6_3/mmc", "lattice_lengths_A": [3.312, 3.312, 27.327], "face": "(0001)", "cells_in_the_ending": 1, "outer_planes_before_relaxing": "Al, C at 0.7 Å, Hf at 2.2 Å", "on_the_relaxed_bare_face": "each element's outermost atom lies at a depth of 0.0 Å for Al, 0.6 Å for C and 2.2 Å for Hf", "bare_work_function_eV": 3.25}, "film": {"formula": "Bi", "space_group": "R-3m", "lattice_lengths_A": [4.524, 4.524, 12.052], "face": "(0001)", "cells_in_the_ending": 1, "outer_planes_before_relaxing": "Bi, Bi at 1.6 Å", "note": "The lattice lengths are the unstrained crystal's, and the bare levels the strained film's.", "bare_work_function_eV": 4.12}, "fit": "7 cells of Bi(0001) on 13 of Hf₃Al₃C₅(0001), with [5-4-10] along [7-5-20], in 123.5 Å² and 185 atoms; the film is strained by −0.2% and −0.2% in the plane and +0.5% along its normal", "values": {"work_of_separation_J_per_m2": 1.31, "shortest_distance_across_A": 2.83, "contact_potential_eV": 0.86}, "standard_errors": {}, "definitions": {"work_of_separation_J_per_m2": "The energy to part the interface into two relaxed slabs, with the film still strained.", "shortest_distance_across_A": "The shortest distance between an atom of the substrate and one of the film.", "contact_potential_eV": "The film's work function less the substrate's, on the bare faces that join."}, "search": ["the learned potential PET-MAD, with D3's dispersion, relaxed 32 placings of 2 pairs of endings, and has a work of separation of 1.39 J/m² for this one", "Hf₃Al₃C₅ ends, before relaxing and in one cell of its face, in Al, C at 0.7 Å, Hf at 2.2 Å", "Bi ends, before relaxing and in one cell of its face, in Bi, Bi at 1.6 Å"], "other_endings": ["in the same DFT with Hf₃Al₃C₅ ending in AlC, Al at 2.0 Å, C at 2.7 Å, which ranks 0.93 J/m² behind: contact potential −0.19 eV and work of separation 0.43 J/m², with a bare work function of 4.30 eV for Hf₃Al₃C₅ and Bi–Al nearest across (its joined cell's furthest atom, of Al, moved 0.31 Å)"], "bonding": "shortest distance across 2.83 Å (Bi–Al, the film's atom first); contacts within 1.17 times their covalent radii and 0.7 Å of both atoms' shortest: Bi–Al 10.5 per nm² at 2.83–3.05 Å", "structure": {"cell_A": [[-3.312, 11.474, 0.0], [-8.281, -8.606, 0.0], [0.0, 0.0, 38.4]], "symbols": "Al C Al C Hf C Hf C Hf C Al Al C Al C Hf C Hf C Hf C Al Al C Al C Hf C Hf C Hf C Al Al C Al C Hf C Hf C Hf C Al Al C Al C Hf C Hf C Hf C Al Al C Al C Hf C Hf C Hf C Al Al C Al C Hf C Hf C Hf C Al Al C Al C Hf C Hf C Hf C Al Al C Al C Hf C Hf C Hf C Al Al C Al C Hf C Hf C Hf C Al Al C Al C Hf C Hf C Hf C Al Al C Al C Hf C Hf C Hf C Al Al C Al C Hf C Hf C Hf C Al Bi Bi Bi Bi Bi Bi Bi Bi Bi Bi Bi Bi Bi Bi Bi Bi Bi Bi Bi Bi Bi Bi Bi Bi Bi Bi Bi Bi Bi Bi Bi Bi Bi Bi Bi Bi Bi Bi Bi Bi Bi Bi", "substrate_atoms": 143, "positions_from_the_learned_potential_A": [[-6.63, -5.74, 7.03], [-4.97, -4.78, 7.25], [-4.97, -4.78, 9.21], [-6.62, -5.74, 10.12], [-6.63, -3.83, 11.5], [-4.97, -4.78, 12.79], [-6.63, -5.74, 14.13], [-6.63, -3.83, 15.5], [-4.96, -4.78, 16.74], [-6.63, -5.72, 18.28], [-6.62, -3.79, 19.03], [-8.28, -2.87, 7.03], [-6.63, -1.92, 7.25], [-6.62, -1.91, 9.21], [-8.28, -2.87, 10.12], [-8.28, -0.96, 11.5], [-6.62, -1.91, 12.79], [-8.28, -2.87, 14.13], [-8.28, -0.95, 15.49], [-6.62, -1.91, 16.74], [-8.3, -2.87, 18.2], [-8.25, -0.98, 19.0], [-9.94, -0.0, 7.03], [-8.28, 0.95, 7.25], [-8.28, 0.96, 9.21], [-9.94, 0.0, 10.12], [-9.94, 1.91, 11.5], [-8.28, 0.96, 12.79], [-9.94, 0.0, 14.13], [-9.94, 1.92, 15.52], [-8.26, 0.95, 16.75], [-9.92, -0.01, 18.28], [-9.9, 1.9, 19.01], [-4.97, -2.87, 7.03], [-3.31, -1.92, 7.25], [-3.31, -1.91, 9.21], [-4.97, -2.87, 10.12], [-4.97, -0.96, 11.5], [-3.31, -1.91, 12.79], [-4.97, -2.87, 14.13], [-4.96, -0.97, 15.49], [-3.32, -1.91, 16.75], [-4.95, -2.85, 18.26], [-4.98, -0.91, 19.01], [-6.63, -0.0, 7.03], [-4.97, 0.95, 7.25], [-4.97, 0.96, 9.21], [-6.62, 0.0, 10.12], [-6.63, 1.91, 11.5], [-4.97, 0.96, 12.79], [-6.62, -0.0, 14.12], [-6.64, 1.91, 15.48], [-4.97, 0.96, 16.72], [-6.63, 0.0, 18.17], [-6.57, 1.9, 18.98], [-8.28, 2.87, 7.03], [-6.63, 3.82, 7.25], [-6.62, 3.83, 9.21], [-8.28, 2.87, 10.12], [-8.28, 4.78, 11.5], [-6.62, 3.82, 12.79], [-8.28, 2.87, 14.13], [-8.3, 4.78, 15.5], [-6.61, 3.83, 16.74], [-8.25, 2.88, 18.31], [-8.26, 4.82, 19.0], [-3.32, -0.0, 7.03], [-1.66, 0.95, 7.25], [-1.65, 0.96, 9.21], [-3.31, 0.0, 10.12], [-3.31, 1.91, 11.5], [-1.66, 0.96, 12.79], [-3.31, -0.0, 14.13], [-3.3, 1.91, 15.48], [-1.67, 0.95, 16.74], [-3.3, 0.0, 18.19], [-3.35, 1.92, 18.96], [-4.97, 2.87, 7.03], [-3.31, 3.82, 7.25], [-3.31, 3.83, 9.21], [-4.97, 2.87, 10.12], [-4.97, 4.78, 11.5], [-3.31, 3.82, 12.79], [-4.97, 2.87, 14.12], [-4.97, 4.78, 15.47], [-3.32, 3.83, 16.74], [-4.97, 2.87, 18.12], [-4.97, 4.75, 19.0], [-6.63, 5.73, 7.03], [-4.97, 6.69, 7.25], [-4.97, 6.69, 9.21], [-6.62, 5.74, 10.12], [-6.63, 7.65, 11.5], [-4.97, 6.69, 12.79], [-6.63, 5.74, 14.13], [-6.63, 7.65, 15.49], [-4.97, 6.68, 16.75], [-6.61, 5.73, 18.16], [-6.64, 7.62, 19.01], [-0.0, -0.0, 7.03], [-9.94, 3.82, 7.25], [-9.94, 3.83, 9.21], [-8.28, -8.6, 10.12], [-8.28, -6.69, 11.5], [-9.94, 3.82, 12.79], [-11.59, 2.87, 14.14], [-8.28, -6.7, 15.52], [-9.93, 3.83, 16.75], [-11.59, 2.87, 18.34], [-8.3, -6.66, 19.01], [-1.66, 2.87, 7.03], [-8.28, -4.78, 7.25], [-8.28, -4.78, 9.21], [-1.66, 2.87, 10.12], [-1.66, 4.78, 11.5], [-8.28, -4.78, 12.79], [-1.65, 2.87, 14.13], [-1.65, 4.78, 15.48], [-8.28, -4.76, 16.75], [-1.68, 2.89, 18.29], [-1.68, 4.83, 19.0], [-3.32, 5.73, 7.03], [-9.94, -1.92, 7.25], [-9.94, -1.91, 9.21], [-3.31, 5.74, 10.12], [-3.31, 7.65, 11.5], [-9.94, -1.91, 12.79], [-3.31, 5.74, 14.12], [-3.31, 7.66, 15.49], [-9.94, -1.92, 16.74], [-3.33, 5.73, 18.15], [-3.3, 7.61, 18.98], [-4.97, 8.6, 7.03], [-3.31, 9.56, 7.25], [-3.31, 9.56, 9.21], [-4.97, 8.61, 10.12], [-1.66, -0.96, 11.5], [-3.31, 9.56, 12.79], [-4.97, 8.61, 14.13], [-1.65, -0.96, 15.51], [-3.31, 9.55, 16.75], [-4.96, 8.58, 18.28], [-1.68, -0.97, 19.0], [-2.72, 3.63, 31.37], [-2.49, 1.03, 29.77], [-4.85, 2.12, 27.22], [-2.72, 3.63, 25.63], [-7.02, 0.6, 23.41], [-4.88, 1.03, 21.22], [-4.62, -0.47, 31.37], [-4.38, -3.07, 29.77], [-6.74, -1.98, 27.22], [-4.63, -0.49, 25.6], [-8.82, -3.52, 23.38], [-6.89, -2.11, 21.46], [-0.12, -0.06, 31.37], [-3.2, 8.82, 29.77], [-2.25, -1.57, 27.22], [-0.12, -0.06, 25.52], [-4.44, -2.93, 23.35], [-2.13, -1.59, 21.79], [-6.51, -4.57, 31.37], [-9.59, 4.31, 29.77], [-8.64, -6.08, 27.22], [-6.51, -4.54, 25.58], [-2.49, 0.99, 23.35], [-8.63, -6.14, 21.8], [-5.33, 7.31, 31.37], [-5.09, 4.72, 29.77], [-7.45, 5.81, 27.22], [-5.38, 7.33, 25.59], [-9.51, 4.39, 23.32], [-7.51, 6.09, 21.45], [-9.11, -0.88, 31.37], [-8.88, -3.48, 29.77], [-2.96, 6.22, 27.22], [-9.09, -0.9, 25.6], [-5.01, 4.37, 21.76], [-2.7, 6.31, 21.45], [-7.22, 3.22, 31.37], [-6.98, 0.62, 29.77], [-9.35, 1.71, 27.22], [-7.21, 3.15, 25.58], [-3.11, 8.79, 23.38], [-9.35, 1.77, 21.82]], "relaxed_positions_A": [[-6.63, -5.74, 7.03], [-4.97, -4.78, 7.25], [-4.97, -4.78, 9.21], [-6.62, -5.74, 10.12], [-6.63, -3.83, 11.5], [-4.97, -4.78, 12.79], [-6.62, -5.73, 14.13], [-6.63, -3.82, 15.5], [-4.96, -4.78, 16.74], [-6.62, -5.73, 18.27], [-6.62, -3.82, 19.05], [-8.28, -2.87, 7.03], [-6.63, -1.92, 7.25], [-6.62, -1.91, 9.21], [-8.28, -2.87, 10.12], [-8.28, -0.96, 11.5], [-6.62, -1.91, 12.79], [-8.28, -2.86, 14.13], [-8.28, -0.95, 15.49], [-6.63, -1.91, 16.75], [-8.29, -2.86, 18.22], [-8.27, -0.97, 19.01], [-9.94, -0.0, 7.03], [-8.28, 0.95, 7.25], [-8.28, 0.96, 9.21], [-9.94, 0.0, 10.12], [-9.94, 1.91, 11.5], [-8.28, 0.96, 12.79], [-9.93, 0.0, 14.13], [-9.94, 1.92, 15.52], [-8.26, 0.95, 16.74], [-9.93, -0.01, 18.29], [-9.91, 1.9, 19.02], [-4.97, -2.87, 7.03], [-3.31, -1.92, 7.25], [-3.31, -1.91, 9.21], [-4.97, -2.87, 10.12], [-4.97, -0.96, 11.5], [-3.31, -1.91, 12.79], [-4.97, -2.86, 14.13], [-4.96, -0.96, 15.49], [-3.31, -1.92, 16.75], [-4.96, -2.85, 18.27], [-4.96, -0.93, 19.02], [-6.63, -0.0, 7.03], [-4.97, 0.95, 7.25], [-4.97, 0.96, 9.21], [-6.62, 0.0, 10.12], [-6.63, 1.91, 11.5], [-4.97, 0.96, 12.79], [-6.63, -0.0, 14.13], [-6.63, 1.91, 15.48], [-4.97, 0.96, 16.72], [-6.63, 0.01, 18.21], [-6.58, 1.92, 18.99], [-8.28, 2.87, 7.03], [-6.63, 3.82, 7.25], [-6.62, 3.83, 9.21], [-8.28, 2.87, 10.12], [-8.28, 4.78, 11.5], [-6.62, 3.82, 12.79], [-8.28, 2.87, 14.13], [-8.29, 4.78, 15.5], [-6.61, 3.83, 16.73], [-8.26, 2.88, 18.31], [-8.26, 4.81, 19.0], [-3.32, -0.0, 7.03], [-1.66, 0.95, 7.25], [-1.65, 0.96, 9.21], [-3.31, 0.0, 10.12], [-3.31, 1.91, 11.5], [-1.66, 0.96, 12.79], [-3.31, 0.0, 14.12], [-3.3, 1.91, 15.48], [-1.66, 0.96, 16.74], [-3.3, 0.01, 18.23], [-3.34, 1.93, 18.97], [-4.97, 2.87, 7.03], [-3.31, 3.82, 7.25], [-3.31, 3.83, 9.21], [-4.97, 2.87, 10.12], [-4.97, 4.78, 11.5], [-3.31, 3.82, 12.79], [-4.97, 2.87, 14.12], [-4.97, 4.78, 15.47], [-3.32, 3.84, 16.73], [-4.96, 2.88, 18.15], [-4.97, 4.75, 19.02], [-6.63, 5.73, 7.03], [-4.97, 6.69, 7.25], [-4.97, 6.69, 9.21], [-6.62, 5.74, 10.12], [-6.63, 7.65, 11.5], [-4.97, 6.69, 12.79], [-6.62, 5.74, 14.12], [-6.63, 7.66, 15.49], [-4.97, 6.68, 16.74], [-6.61, 5.73, 18.17], [-6.62, 7.63, 19.03], [-0.0, -0.0, 7.03], [-9.94, 3.82, 7.25], [-9.94, 3.83, 9.21], [-8.28, -8.6, 10.12], [-8.28, -6.69, 11.5], [-9.94, 3.82, 12.79], [-11.59, 2.87, 14.13], [-8.27, -6.69, 15.51], [-9.93, 3.83, 16.75], [-11.59, 2.87, 18.33], [-8.29, -6.67, 19.01], [-1.66, 2.87, 7.03], [-8.28, -4.78, 7.25], [-8.28, -4.78, 9.21], [-1.66, 2.87, 10.12], [-1.66, 4.78, 11.5], [-8.28, -4.78, 12.79], [-1.66, 2.88, 14.13], [-1.65, 4.78, 15.49], [-8.28, -4.76, 16.75], [-1.67, 2.89, 18.29], [-1.68, 4.82, 19.0], [-3.32, 5.73, 7.03], [-9.94, -1.92, 7.25], [-9.94, -1.91, 9.21], [-3.31, 5.74, 10.12], [-3.31, 7.65, 11.5], [-9.94, -1.91, 12.79], [-3.32, 5.74, 14.12], [-3.31, 7.66, 15.49], [-9.94, -1.92, 16.73], [-3.33, 5.73, 18.17], [-3.31, 7.63, 18.98], [-4.97, 8.6, 7.03], [-3.31, 9.56, 7.25], [-3.31, 9.56, 9.21], [-4.97, 8.61, 10.12], [-1.66, -0.96, 11.5], [-3.31, 9.56, 12.79], [-4.97, 8.61, 14.13], [-1.65, -0.95, 15.51], [-3.31, 9.56, 16.75], [-4.96, 8.6, 18.27], [-1.67, -0.96, 19.01], [-2.73, 3.64, 31.44], [-2.5, 1.05, 29.83], [-4.86, 2.13, 27.28], [-2.74, 3.63, 25.68], [-7.04, 0.51, 23.4], [-4.92, 0.98, 21.24], [-4.62, -0.46, 31.44], [-4.39, -3.05, 29.83], [-6.75, -1.96, 27.28], [-4.61, -0.46, 25.67], [-8.84, -3.52, 23.4], [-6.94, -2.23, 21.45], [-0.13, -0.05, 31.44], [-3.21, 8.83, 29.83], [-2.26, -1.55, 27.28], [-0.11, -0.04, 25.57], [-4.59, -2.93, 23.39], [-2.22, -1.68, 21.78], [-6.52, -4.56, 31.44], [-9.6, 4.33, 29.83], [-8.64, -6.06, 27.28], [-6.51, -4.56, 25.65], [-2.49, 0.95, 23.26], [-8.59, -6.14, 21.82], [-5.33, 7.33, 31.44], [-5.1, 4.74, 29.83], [-7.46, 5.82, 27.28], [-5.36, 7.32, 25.65], [-9.48, 4.39, 23.33], [-7.47, 6.18, 21.42], [-9.12, -0.87, 31.44], [-8.89, -3.46, 29.83], [-2.97, 6.23, 27.28], [-9.11, -0.88, 25.67], [-5.03, 4.44, 21.83], [-2.67, 6.28, 21.42], [-7.23, 3.23, 31.44], [-6.99, 0.64, 29.83], [-9.35, 1.72, 27.28], [-7.21, 3.17, 25.62], [-3.15, 8.77, 23.36], [-9.36, 1.75, 21.84]], "largest_force_eV_per_A": 0.05}, "notes_on_the_results": {"warnings": ["Hf₃Al₃C₅ has few states at its Fermi level, which its faces, strain or doping can therefore move, and it's calculated without spin–orbit coupling.", "Bi has few states at its Fermi level, which its faces, strain or doping can therefore move, and it's calculated without spin–orbit coupling.", "The joined cell has rearranged, moving an atom of Bi in Bi by 1.5 Å, and another search could end elsewhere."]}, "run_times": ["structure search with the learned potential PET-MAD and D3 (185 atoms): 276 s on 16 vCPUs (AMD EPYC).", "r²SCAN+rVV10 relaxation of a slab in our DFT code, 5 runs (42 to 185 atoms): 71 to 551 s each on 16 vCPUs (AMD EPYC, Intel Xeon).", "r²SCAN+rVV10 single point of a slab in our DFT code, 2 runs (185 atoms): 406 to 593 s each on 60 vCPUs (Intel Xeon).", "r²SCAN+rVV10 single point of a slab in our DFT code, 3 runs (42 to 143 atoms): 76 to 518 s each on 16 vCPUs (Intel Xeon)."]}